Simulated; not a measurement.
{"property": "core-level binding energies and their shifts (XPS)", "surface": "hydroxylated monoclinic HfO₂(-111), with 2.3 terminal OH and 2.3 bridging OH per nm²", "species": "HCOOH (formic acid), adsorbed whole. 1 of its O is bonded to 1 Hf of the surface. It donates 1 hydrogen bond.", "structure_from": "r²SCAN+rVV10 in our DFT code relaxed it, after a search with a learned potential. It's the lowest structure found in which the adsorbate stays whole, but the search also met a lower product of a reaction. In that functional it lies at -1.48 eV from the clean slab and the free adsorbate.", "series": ["Core levels after adsorption of the carboxylic acids, RCOOH, on hydroxylated monoclinic HfO₂(-111), with 2.3 terminal OH and 2.3 bridging OH per nm², changing the group R", "Core levels after adsorption of HCOOH on hydroxylated crystalline oxides, changing the oxide", "Core levels after adsorption of HCOOH on hydroxylated HfO₂, changing its form and face", "Core levels after adsorption of HCOOH on the metals, nitrides and oxides that meet in selective deposition, changing the surface", "Core levels after adsorption of HCOOH on monoclinic HfO₂(-111), changing how the surface is ended"], "slab": "The slab was cut from the bulk crystal, with 3 trilayers, of which the lowest is held. Water was split on it, at places that were sought with the learned potential PET-MAD and ranked in r²SCAN+rVV10. Its back has the same ending, which is held too. Here its cell has 14 H, 80 O, 36 Hf and C in all, on 1.31 nm², which makes 0.76 of the added species per nm². A terminal OH can lean over to bridge two Hf at almost no change of energy, so an adsorbate can move it. On the like face of ZrO₂ every OH is bridging.", "definition": "A binding energy is the energy that takes one electron out of that atom's core shell, with the other electrons relaxed and the nuclei held, as in the main line of an X-ray photoelectron spectrum (XPS). It counts from the clean face's vacuum level, with the substrate's own lines held where they are on the clean face, as spectra are aligned in practice. A measured spectrum counts from the sample's Fermi level, and so lies several eV lower, so it's the distances between the lines here, the substrate's included, that compare with one. A shift is this line less the other, so that a positive one is a higher binding energy. Its initial-state part is the change in the depth of the shell's Kohn–Sham level without a hole, and its final-state part is the rest, which is negative where the hole is better screened. Satellites, multiplets and vibrations are left out.", "method": "Plane-wave PAW DFT in VASP 6.6.1, in r²SCAN, HSE06 and PBEsol, all on that one structure, with a cutoff of 450 eV, real-space projectors, Gaussian smearing of 0.05 eV, the Γ point, and the Coulomb kernel cut off across the vacuum. The PAW files are H, O, Hf_sv_GW and C. Each energy is the difference of two self-consistent total energies, with and without the hole (ΔSCF). The hole is spherical and has no spin, and the rest of the core is frozen. The runs have no spin. The electron leaves the slab. Our own classical correction turns the thin slab, with a hole in every cell, into a thick solid with one hole. It treats the hole as a charge in a layered dielectric (after Komsa and Pasquarello, Phys. Rev. Lett. 110, 095505, 2013), whose permittivity is the slab's own answer to a field in r²SCAN. With a hole the bands' fillings are held, with few or no empty bands, so VASP's warnings of too few bands and of their order are expected. The energy is minimised until a step gains under 3 meV, or for at most 16 steps (twice, if those still gain over 30), in PBEsol from the ground state's orbitals, and then in each other functional from the last one's. That aims at the state which grows out of the ground state, though where the hole pulls an empty level down, electrons can drift into it. Charges are Bader's, from critic2, and count the hole's own. They're only a rough guide to a shift, since a hole makes its atom's basin swell, and the border between two atoms of one element moves easily. So a species' gain of Bader electrons overstates what the hole draws from the slab, most of all where its atom is bonded to the surface. A bond here is a distance within about 0.4 Å of the sum of two covalent radii.", "scale": "The calculation gives only differences, so each functional is made to match one measured line of each element, which no shift depends on: O 1s at 539.9 eV in H2O gas (as given by Ozaki et al., 2016); C 1s at 290.84 eV in CH4 gas (as given by Wang and Chong, 2025); Hf 4f7/2 at 14.2 eV from the Fermi level in hafnium (as given by the X-Ray Data Booklet), with HSE06 made to match r²SCAN on HfCl4 gas instead. ", "known_errors": "Our lab check was on OH, water and small molecules on oxides, half of them on TiO₂. r²SCAN missed 14 measured shifts between two lines of one element in one sample by 0.30 eV on average, or 11% of their mean size (HSE06 by 0.31 eV and PBEsol by 0.29 eV), and by 1.1 at most, and had the right sign in 14 of the 14 of 0.2 eV or more. It missed 4 distances between lines of unlike elements by 0.34 eV on average, or 0.16% (HSE06 by 0.26 eV and PBEsol by 0.53 eV), and by 0.5 at most. That met our own marks. It had no case like this one, with such a species on this sort of substrate, so these values' errors may be larger. A transition metal's own line in a compound is less sure: r²SCAN missed 6 measured shifts of Ti, Cr, Fe and Co between gases by 0.45 eV on average, or 18% (HSE06 by 0.30 eV). The scale of Hf is set in a metallic crystal, and carries over to other materials less well. On such scales r²SCAN's binding energies of gases were off from measurements by -0.1 to +0.1 eV for Sn, -1.2 to -0.3 eV for Ti, -1.1 to -0.3 eV for Cr, +0.3 to +0.4 eV for Fe and +0.2 to +0.9 eV for Co (at most 0.3%), and no other element was tested. A distance between such a line and another element's has that error too, and shifts between like compounds should be surer. On the molecules by which we chose the PAW files, r²SCAN's shifts differed on average from those of all-electron PySCF, whose whole core relaxes, by 0.03 eV for O (2%; 8 molecules; 0.05 eV in the final-state part alone), 0.05 eV for C (1%; 10 molecules; 0.03 eV in the final-state part alone) and 0.04 eV for Hf (2%; 3 molecules; 0.25 eV in the final-state part alone). In tests on a few insulators and semiconductors, a line moved by 0.03 eV on average and 0.16 at most with the holes twice as far apart, at the same coverage (21 holes, in PBEsol); by 0.03 eV on average and 0.10 at most with a thicker slab (9 holes, in PBEsol); by 0.01 eV on average and 0.08 at most with a finer k-mesh (15 holes, in PBEsol); by 0.03 eV on average and 0.13 at most with a cutoff of 600 eV and exact projectors (9 holes, in r²SCAN). Between our thin slabs of one compound, the distance of the substrate's own lines from each other varies by up to about 0.4 eV (0.7 in SrTiO₃). No shift of a surface species from a free molecule was checked against measurements, and such a one also has the error of the face's vacuum level. The lines are for this coverage, and include the field of the species in the other cells. In three PBEsol tests outside metals, a quarter of the coverage moved a line by 0.14 to 0.37 eV, or 14 to 27% of the species' change to the vacuum level. A line also depends on its structure: bonds 0.02 Å shorter moved one molecule's Hf 4f by 0.22 eV.", "substrate": {"about": "Its own lines are of a hole on one atom near the clean slab's middle, which is only 5 Å under its outermost atoms, moved by their initial-state shifts to the mean of that element's atoms there.", "binding_energy_eV": {"Hf 4f7/2": {"r²SCAN": 21.33, "HSE06": 21.31, "PBEsol": 20.97}, "O 1s": {"r²SCAN": 535.2, "HSE06": 535.2, "PBEsol": 535.35}}, "standard_deviation_of_those_atoms'_levels_in_r²SCAN_eV": {"Hf": 0.05, "O": 0.21}, "electronic_permittivity_in_the_slab's_middle_in_r²SCAN": 4.5, "change_of_the_vacuum_level_from_the_clean_face's_in_r²SCAN_eV": -0.25}, "lines": [{"line": "O 1s", "atom": "O1", "which_is": "O in HCOOH, bonded to C, and to Hf of the surface", "atoms_like_it_with_itself": 1, "bond_lengths_ang": {"C": [1.23], "surface Hf": [2.24]}, "height_over_the_clean_face's_outermost_heavy_atom_ang": 0.4, "binding_energy_eV": {"r²SCAN": 537.84, "HSE06": 537.85, "PBEsol": 537.81}, "shifts": [{"from": "the substrate's own line", "eV": {"r²SCAN": 2.63, "HSE06": 2.66, "PBEsol": 2.46}, "initial-state_part_in_r²SCAN_eV": 1.23, "final-state_part_in_r²SCAN_eV": 1.4}, {"from": "free HCOOH's O bonded to C", "eV": {"r²SCAN": -1.04, "HSE06": -1.02, "PBEsol": -1.15}, "initial-state_part_in_r²SCAN_eV": 0.76, "final-state_part_in_r²SCAN_eV": -1.8}], "in_r²SCAN": {"bader_charge_without_and_with_the_hole_e": [-1.26, -0.72], "species'_gain_of_bader_electrons_with_the_hole": 0.21, "correction_for_the_hole's_images_already_included_eV": 2.58}}, {"line": "C 1s", "atom": "C2", "which_is": "C in HCOOH, bonded to H and 2 O", "atoms_like_it_with_itself": 1, "bond_lengths_ang": {"H": [1.09], "O": [1.23, 1.29]}, "height_over_the_clean_face's_outermost_heavy_atom_ang": 1.2, "doubt": "Its energy was slow to settle, probably as electrons drifted into a level that the hole pulls down. So every functional's value may include some or all of that transfer, and a measured line may be split, or lie higher. ", "binding_energy_eV": {"r²SCAN": 294.43, "HSE06": 294.84, "PBEsol": 294.16}, "shifts": [{"from": "free HCOOH's C bonded to H and 2 O", "eV": {"r²SCAN": -1.29, "HSE06": -1.08, "PBEsol": -1.43}, "initial-state_part_in_r²SCAN_eV": 0.79, "final-state_part_in_r²SCAN_eV": -2.08}], "in_r²SCAN": {"bader_charge_without_and_with_the_hole_e": [1.7, 0.53], "species'_gain_of_bader_electrons_with_the_hole": 0.36, "correction_for_the_hole's_images_already_included_eV": 2.58}}, {"line": "O 1s", "atom": "O3", "which_is": "O in HCOOH, bonded to H and C", "atoms_like_it_with_itself": 1, "bond_lengths_ang": {"H": [1.02], "C": [1.29]}, "hydrogen_bonds": ["donated to O, 1.61 Å from the H"], "height_over_the_clean_face's_outermost_heavy_atom_ang": 1.2, "binding_energy_eV": {"r²SCAN": 539.0, "HSE06": 539.04, "PBEsol": 538.91}, "shifts": [{"from": "the substrate's own line", "eV": {"r²SCAN": 3.8, "HSE06": 3.85, "PBEsol": 3.56}, "initial-state_part_in_r²SCAN_eV": 2.17, "final-state_part_in_r²SCAN_eV": 1.63}, {"from": "free HCOOH's O bonded to H and C", "eV": {"r²SCAN": -1.75, "HSE06": -1.71, "PBEsol": -1.86}, "initial-state_part_in_r²SCAN_eV": 0.08, "final-state_part_in_r²SCAN_eV": -1.83}], "in_r²SCAN": {"bader_charge_without_and_with_the_hole_e": [-1.25, -0.73], "species'_gain_of_bader_electrons_with_the_hole": 0.21, "correction_for_the_hole's_images_already_included_eV": 2.64}}, {"line": "Hf 4f7/2", "atom": "Hf4", "which_is": "surface Hf bonded to 6 O, and to O of the species", "atoms_like_it_with_itself": 1, "bond_lengths_ang": {"O": [2.06, 2.13, 2.13, 2.14, 2.18, 2.24], "species O": [2.24]}, "height_over_the_clean_face's_outermost_heavy_atom_ang": -1.8, "binding_energy_eV": {"r²SCAN": 21.56, "HSE06": 21.55, "PBEsol": 21.19}, "shifts": [{"from": "the substrate's own line", "eV": {"r²SCAN": 0.23, "HSE06": 0.25, "PBEsol": 0.22}, "initial-state_part_in_r²SCAN_eV": 0.14, "final-state_part_in_r²SCAN_eV": 0.09}], "in_r²SCAN": {"bader_charge_without_and_with_the_hole_e": [2.68, 2.83], "correction_for_the_hole's_images_already_included_eV": 2.26}}], "agreement_of_the_functionals": {"shifts_whose_sign_they_agree_on": 6, "shifts_whose_sign_they_disagree_on": 0, "their_mean_span": "0.19 eV, or 11% of the shifts' mean size"}, "clean_face's_top_atoms'_binding_energies_in_r²SCAN_eV": ["O bonded to H and Hf, 0.0 Å deep: 535.96", "Hf bonded to 7 O, 1.9 Å deep: 21.28", "Hf bonded to 7 O, 2.2 Å deep: 21.59", "O bonded to H and 2 Hf, 0.6 Å deep: 536.22", "O bonded to 3 Hf, 1.3 Å deep: 534.75", "O bonded to 3 Hf, 1.2 Å deep: 535.15", "Hf bonded to 6 O, 1.9 Å deep: 21.52", "O bonded to 4 Hf, 2.8 Å deep: 535.51", "O bonded to 3 Hf, 2.0 Å deep: 534.75", "O bonded to 3 Hf, 1.7 Å deep: 535.11", "O bonded to 3 Hf, 3.2 Å deep: 535.19"], "structure": {"about": "In Å, with z along the outward normal. The atoms with lines are numbered, and the rest of the species and the slab's nearest atoms follow.", "cell_ang": [[11.87, 0.0, 0.0], [-4.945, 11.033, 0.0], [0.0, 0.0, 23.0]], "atoms": ["O1 0.00 0.00 0.00", "C2 0.90 0.25 0.79", "O3 1.70 1.26 0.78", "Hf4 -0.40 0.03 -2.20", "H 1.58 1.93 0.02", "H 1.08 -0.41 1.65", "O 1.77 3.16 -1.00", "O -0.33 -0.19 -4.25", "O 1.64 0.62 -2.19", "O -1.65 -1.58 -1.59", "O 0.72 -1.78 -2.36", "O -0.83 2.12 -1.76", "H 2.30 3.93 -0.63", "O -2.45 0.47 -3.01", "O 2.47 -1.75 -0.38", "H -2.35 1.73 0.12", "Hf 2.88 2.17 -2.68", "H 3.31 -1.82 0.08", "Hf 0.10 3.98 -2.14", "Hf 2.70 -1.24 -2.35", "Hf -3.42 -1.51 -2.63", "Hf -2.10 0.60 -5.12", "Hf -0.55 -3.38 -2.10", "O 4.64 2.16 -1.57", "Hf -2.90 2.43 -2.33"]}, "run_times": ["the ground state of a slab in VASP, in PBEsol and then r²SCAN and then HSE06, with its answer to a field (131 atoms): 2,822 s on 16 vCPUs (AMD EPYC).", "a core hole of a slab in VASP, in PBEsol and then r²SCAN and then HSE06, 4 runs (131 atoms): 2,061 to 3,155 s each on 16 vCPUs (AMD EPYC, Intel Xeon)."]}